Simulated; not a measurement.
{"what": "The passage of one Ir atom through graphene with a six-atom hole (one ring).", "series": ["Metals through graphene with a six-atom hole (one ring) (the metal changes)", "Ir through openings in graphene (the opening changes)", "Ir through sheets with a six-atom hole (one ring) (the sheet changes)"], "method": "Plane-wave PAW DFT in our DFT code, with a smooth cutoff about 570 eV, Gaussian smearing of 0.05 eV, a dipole correction and a search for lower electronic states at each minimum and top. Structures, and every value that names no other method, are from r²SCAN+rVV10 on a shifted 2×2 k-mesh, at its own lattice constant. The values of HSE06+rVV10, rev-vdW-DF2, RPBE are single points at those structures, and not their own minima or saddles. HSE06's rVV10 has our DFT code's own fitted damping. RPBE has no dispersion. Each value under energies includes the change that r²SCAN+rVV10 gave on a shifted 4×4 k-mesh. The periodic cell is neutral, with one guest, and the sheet free-standing, with no substrate, metal film or field. Energies are static, with no zero-point or thermal terms, and with collinear spin and no spin–orbit coupling.", "search": "The learned potential PET-MAD-S 1.6 proposed the structures: it dropped the atom on up to ten spots of each face (or of one, where they're alike) and put it at 16 random places in the sheet, all within 3.4 Å of the defect's middle. The minima and tops given here were then relaxed in r²SCAN+rVV10, with every atom free and the cell fixed, the tops by a climbing elastic band. The atom was also dropped into the widest channel in r²SCAN+rVV10 itself. The path is the lowest over all those hops, which may be joined through copies by symmetry. Hops that looked far lower than the highest weren't climbed. No path was tried on which the atom stays behind in place of one of the sheet's, so a lower route may exist. The landings and the path were chosen on the coarser k-mesh. In choosing the deepest minimum, one more within 0.15 eV of the lowest was also compared on the finer one.", "lab_check": "The barriers are unchecked, as we found no measured one for a metal's passage through a known opening. Against related measurements, mostly on supported sheets or bulk crystals, r²SCAN+rVV10 missed two of our marks. Taking a top under the free atom's energy plus 0.3 eV as passable, it gave 4 of 5 reported outcomes (3 of them inferred with DFT's help), but not the only one that was blocked, Au at bilayer silica. For K on graphene it gave a binding 46% (0.46 eV) stronger, and a height just over 7% lower, than those on graphite, against marks of 25% and 7%. It met our marks on 6 bond lengths in graphene's holes (1.2% off on average; 4 are EXAFS fits of N-doped carbon powders) and on adatoms' sites and magnetism (5 of 6 right, but not Co's site).", "known_errors": "The search can miss a lower path or minimum. A second one, with other random starts and twice the effort, moved 5 of 58 random cases' barriers by over 0.1 eV: one down by 0.4 eV (53%), and four up by 8 to 14%. Another learned potential led DFT to a barrier over 0.1 eV lower in 2 of 27 (by 4 to 5%), and to such a deeper minimum in 1 of 28 (by 7% of its binding). Cells about twice as large moved 10 barriers by 0.05 eV on average (1.5% of their mean, but 45% of the smallest), and their binding energies by up to 7%, though the cases that depend most on the k-mesh weren't among them. In 4 cases VASP, on the same structures, differed by up to 0.02 eV in the barrier (at most 8%) and up to 0.13 eV in the binding energy (29% of that one).", "definitions": "A minimum counts if the guest has pulled none of the sheet's atoms from its place and lies within 4.2 Å of the defect's axis, or else only where no other was found. A landing is the lowest such one that an atom dropped from that side relaxed into, which can lie within the sheet, or at which the proposed paths stopped at over 0.5 Å from the middle on that side, if the way from there has the same top. A barrier is the path's top over that landing, so it leaves out the energy to get away again afterwards. The binding energy is the free atom's and the empty sheet's, less that of the deepest minimum that counts, which needn't lie on the path. A height is over the sheet's middle plane, as that lies about the atom. The solid metal is fcc Ir.", "empty_sheet": {"cell": "C66", "unstrained_lattice_constant_A": 2.455, "faces_are_alike": true, "widest_straight_channel_radius_to_the_nuclei_A": 2.92, "buckling_A": 0.0, "cell_moment_muB": {"r²SCAN+rVV10": 0.0, "HSE06+rVV10": 0.0, "rev-vdW-DF2": 0.0, "RPBE": 0.0}, "work_function_of_the_upper_face_eV": 4.36, "about": "This is the lowest form that was found from starts near the plain cut. One whose atoms have hopped to other sites could be lower.", "largest_move_as_the_opening_relaxed_A": 0.09}, "free_atom_moment_muB": {"r²SCAN+rVV10": 3.0, "HSE06+rVV10": 3.0, "rev-vdW-DF2": 3.0, "RPBE": 3.0}, "outcome": "From above the atom relaxes as far as it does from below, so no barrier was found on the way in. What holds it back is the depth of its minimum. In r²SCAN+rVV10 the opening holds the atom 7.1 eV more tightly than the perfect sheet does, so getting away costs more than passing.", "energies": {"barrier_from_above_eV": {"r²SCAN+rVV10": 0.0}, "binding_energy_eV": {"r²SCAN+rVV10": 8.29, "HSE06+rVV10": 8.22, "rev-vdW-DF2": 9.18, "RPBE": 8.19}, "deepest_minimum_over_the_solid_metal_eV": {"r²SCAN+rVV10": -0.71}, "deepest_minimum_over_an_adatom_on_the_perfect_sheet_eV": {"r²SCAN+rVV10": -7.1, "HSE06+rVV10": -7.05, "rev-vdW-DF2": -7.67, "RPBE": -7.54}}, "agreement": {"binding_energy": "The 4 functionals span 0.99 eV (12% of r²SCAN+rVV10's value), and agree on the sign."}, "landing_from_above": {"height_A": 0.0, "nearest_neighbours_A": {"C": [1.86, 2.27, 2.33]}, "guest_hirshfeld_moment_muB": 0.41, "guest_bader_charge_e": 0.48, "largest_move_of_a_sheet_atom_A": 0.27, "cell_moment_muB": {"r²SCAN+rVV10": 1.0, "HSE06+rVV10": 2.0, "rev-vdW-DF2": 1.12, "RPBE": 1.03}, "about_the_moments": "On so coarse a k-mesh a hybrid can give a sheet with little or no gap a false moment.", "work_function_of_the_upper_face_eV": 4.89}, "structures": {"about": "Cartesian positions in Å, from r²SCAN+rVV10, of the guest and of 24 of the sheet's atoms about its way.", "cell": [[14.728, 0.0, 0.0], [-7.364, 12.755, 0.0], [0.0, 0.0, 14.0]], "empty": ["C -1.22 3.55 0.00", "C 0.00 2.92 0.00", "C 2.46 -2.83 0.00", "C 3.69 -3.55 0.00", "C 2.53 -1.46 0.00", "C 2.53 1.46 0.00", "C 3.68 0.71 0.00", "C 1.22 3.55 0.00", "C 2.46 2.83 0.00", "C 3.68 -0.71 0.00", "C 4.92 -1.42 0.00", "C -3.69 -3.55 0.00", "C -4.92 -1.42 0.00", "C -3.68 0.71 0.00", "C -1.23 -4.97 0.00", "C -2.46 -2.83 0.00", "C -1.22 -3.55 0.00", "C -3.68 -0.71 0.00", "C -2.53 -1.46 0.00", "C -2.53 1.46 0.00", "C -2.46 2.83 0.00", "C 1.23 -4.97 0.00", "C 0.00 -2.92 0.00", "C 1.22 -3.55 0.00"], "landing_from_above": ["Ir -0.03 -1.01 0.00", "C -1.22 3.57 0.00", "C 0.00 2.94 0.00", "C 2.41 -2.83 0.00", "C 3.66 -3.53 0.00", "C 2.27 -1.40 0.00", "C 2.50 1.47 0.00", "C 3.63 0.70 0.00", "C 1.22 3.56 0.00", "C 2.45 2.84 0.00", "C 3.55 -0.73 0.00", "C 4.84 -1.41 0.00", "C -3.66 -3.54 0.00", "C -4.84 -1.42 0.00", "C -3.63 0.70 0.00", "C -1.23 -4.99 0.00", "C -2.42 -2.83 0.00", "C -1.23 -3.59 0.00", "C -3.55 -0.73 0.00", "C -2.26 -1.41 0.00", "C -2.49 1.47 0.00", "C -2.45 2.84 0.00", "C 1.22 -4.99 0.00", "C 0.00 -2.87 0.00", "C 1.22 -3.59 0.00"]}, "run_times": ["relaxation with r²SCAN+rVV10 in our DFT code (2 atoms): 4 s on 8 vCPUs (AMD EPYC).", "starting structures, relaxed by the learned potential PET-MAD-S 1.6 (66 atoms): 50 s on 4 vCPUs (AMD EPYC).", "r²SCAN+rVV10 relaxations in our DFT code, with searches for lower electronic states, 23 runs (66 to 67 atoms): 136 to 2,493 s each on 16 vCPUs (AMD EPYC).", "a search for resting places and paths, by the learned potential PET-MAD-S 1.6 (67 atoms): 206 s on 8 vCPUs (AMD EPYC).", "single points in our DFT code, with searches for lower electronic states, by r²SCAN+rVV10, rev-vdW-DF2, RPBE, 4 runs (1 to 67 atoms): 139 to 1,469 s each on 16 vCPUs (AMD EPYC, Intel Xeon, Intel Xeon 6975P-C).", "HSE06+rVV10 single point in our DFT code, started from r²SCAN+rVV10's, with searches for lower electronic states, 3 runs (1 to 67 atoms): 32 to 95 s each on one H200.", "r²SCAN+rVV10 relaxation of the solid metal in our DFT code (1 atoms): 9 s on 8 vCPUs (AMD EPYC)."]}